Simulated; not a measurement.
{"material": "amorphous SiO₂/largely crystalline HfO₂ with an oxide layer of 50% Hg and 50% Lu", "family": "dipole layers between amorphous silica and largely crystalline hafnia", "design": {"dopant": "Lu", "codopant": "Hg", "share": 50}, "added_cations_1e14_per_cm2": {"Hg": 3.63, "Lu": 3.63}, "method": "Learned potentials made this structure. NEP89 quenched the two films, and PET-MAD relaxed them, and then, with every mass set to 25 u, melted the middle of the stack at 5000 K, held it at 3200 K for 4.5 ps, cooled it to 1400 K in 9 ps and then to 100 K, and relaxed it. r²SCAN at 500 eV (PAW, Γ point, dipole correction) then relaxed it for up to 12 steps, towards 0.12 eV/Å. Atoms tagged 0 stayed where the potentials put them, and those tagged 2 moved as one body. The undoped stacks' and crystalline oxides' values were calculated beforehand in the DFT code, with the same PAW files. A threshold shift is the vacuum step of a blank, which is the same stack with a layer of HfO₂, less this stack's.", "check_against_measurements": "This method missed its check: for six elements, differences between mean shifts were 0.32 V off, where 0.25 was allowed and predicting no change gives 0.44. That supports a large change's direction, and not its size. The other quantities are unchecked. No measured shift was compared for Hg. No measured shift was compared for Lu.", "limits": "There is no silicon channel, gate metal or fixed charge, and the layer was put at the interface by hand. The potentials have no explicit long-range electrostatics. PET-MAD's energies favour large dipoles more than r²SCAN's do, so it probably exaggerates differences between layers. The slab's free faces can set its gap. The melt's height is fixed by an assumed volume for each oxide, which the added thickness mostly repeats.", "note": "This is one small glass. Its step scatters from glass to glass by 0.6 to 1.2 V, depending on the layer, so only the mean of many is a prediction. A state's shares are as the DFT code divides it among the atoms, and another division would give other shares.", "zero_of_the_shifts": "The blank only adds HfO₂ to HfO₂, which should shift nothing, yet its vacuum step lies 0.26 ± 0.05 V from that of the stack with no layer, for an unknown cause. So the zero of these shifts is unsure by about that much, and those from the blank were mostly more negative than the measured ones.", "left_out_of_the_mean_because": "the gap was under 0.2 eV", "r2SCAN": {"vacuum_step_hafnia_less_silica_eV": -0.792, "slab_gap_eV": 0.006, "highest_filled_state_shares": {"Si": 0.01, "O": 0.75, "Hf": 0.02, "Hg": 0.2, "Lu": 0.02}, "lowest_empty_state_shares": {"Si": 0.0, "O": 0.94, "Hf": 0.03, "Hg": 0.03, "Lu": 0.0}, "threshold_shift_V": -0.581, "largest_force_left_eV_per_angstrom": 0.106, "dopants": {"Hg": {"effective_coordination_number": 1.98, "oxygen_bond_angstrom": 2.143, "share_of_its_oxygens_on_Si": 0.56, "share_of_its_oxygens_on_Hf": 0.56}, "Lu": {"effective_coordination_number": 5.26, "oxygen_bond_angstrom": 2.198, "share_of_its_oxygens_on_Si": 0.68, "share_of_its_oxygens_on_Hf": 0.53}}, "Si_O_Si_bridges": 40, "oxygens_on_one_Si": 16, "O_O_bonds": 0}, "structure_from_the_learned_potentials": {"cell_angstrom": [10.5, 10.5, 29.0], "elements": "Si Si Si O Si O Si O O O O Si Si Si Si O O Si O Si Si O O Si O Si O O Si O O Si O Si O Si Si O Si Si Si O O O O O O O O Si O O O O Si O O O O O O O O O O O O O O O O O O Hf Hf O O O O O O O O O Hf O O O O O O O O Hf O O O Hf O Hf O O Hf O Hf Hf Hf O O O Hf O O Hf Hf O O Hf O O Hf Hf O O O Hf Hf O O Hf Hf O Hf O O O O Hf Hf O O Hf O O O O Hg Hg Lu Lu O Lu Hg O O O O O Lu O Hg O", "tags": "101111000111011101011101101001101000010001110000010101001001000001010111211112112111222122212111221211221122222222112222112121111211212112121221111111111111111111", "positions_angstrom": [[5.118, 6.937, 13.492], [4.583, 10.281, 6.184], [4.564, 6.298, 10.513], [9.284, 9.772, 11.892], [9.513, 6.79, 12.251], [2.782, 3.515, 10.362], [7.96, 3.932, 8.57], [3.571, 0.845, 5.426], [2.392, 4.998, 7.688], [2.332, 4.702, 12.716], [5.77, 6.992, 9.677], [8.755, 1.925, 13.73], [2.43, 1.911, 5.943], [2.264, 0.796, 11.421], [4.412, 3.281, 10.372], [3.156, 0.763, 10.043], [4.439, 0.126, 7.787], [1.832, 3.624, 11.696], [9.932, 1.533, 7.442], [9.176, 3.887, 11.512], [10.058, 10.286, 10.602], [4.551, 6.941, 11.983], [4.771, 2.489, 8.965], [1.366, 8.808, 16.236], [5.037, 4.756, 10.525], [3.667, 1.329, 8.589], [3.159, 6.493, 9.769], [2.744, 3.464, 5.515], [8.448, 7.494, 6.741], [8.574, 3.097, 14.82], [2.641, 10.253, 12.6], [3.612, 7.319, 6.471], [0.767, 0.771, 10.88], [7.721, 10.218, 6.003], [0.664, 5.128, 5.822], [2.115, 6.365, 8.52], [6.062, 6.389, 8.21], [0.272, 3.691, 11.247], [2.249, 4.91, 6.063], [8.604, 1.15, 8.296], [9.87, 1.815, 5.839], [2.187, 2.15, 12.39], [0.198, 9.058, 9.763], [9.167, 7.123, 10.67], [9.361, 3.34, 5.501], [0.924, 1.578, 5.374], [7.606, 2.42, 8.111], [9.434, 7.773, 8.019], [8.337, 8.736, 5.701], [10.106, 7.586, 9.451], [4.711, 6.505, 7.35], [5.004, 2.399, 11.586], [7.852, 10.403, 7.615], [0.522, 6.976, 12.71], [9.651, 4.77, 6.245], [9.295, 4.494, 7.818], [0.696, 6.423, 9.232], [6.132, 10.405, 5.657], [3.072, 6.178, 5.415], [8.502, 2.629, 12.263], [4.128, 8.732, 5.885], [7.008, 7.414, 7.435], [8.808, 6.131, 5.911], [6.715, 4.896, 8.199], [2.352, 7.602, 7.481], [0.842, 2.679, 15.804], [8.712, 0.802, 5.259], [0.816, 8.701, 17.73], [2.51, 1.845, 7.57], [8.965, 0.706, 9.786], [7.741, 0.697, 14.0], [8.99, 5.222, 12.42], [8.47, 1.649, 23.667], [0.346, 6.669, 17.732], [5.193, 1.538, 16.353], [6.653, 2.23, 17.636], [7.09, 4.476, 19.162], [8.44, 3.4, 21.713], [6.187, 7.023, 16.294], [8.341, 8.524, 15.858], [0.786, 8.635, 23.741], [8.997, 7.168, 18.408], [4.33, 4.168, 17.602], [0.573, 9.782, 15.198], [4.595, 5.137, 22.197], [8.474, 8.641, 23.677], [8.438, 10.388, 21.721], [5.758, 9.709, 17.239], [5.715, 3.39, 21.901], [3.225, 1.642, 23.679], [8.443, 6.899, 21.712], [6.169, 1.733, 20.114], [0.47, 6.894, 21.912], [0.127, 3.383, 19.448], [4.161, 1.721, 18.191], [9.794, 5.158, 20.082], [3.226, 8.632, 23.667], [7.184, 6.89, 23.293], [3.976, 6.973, 17.337], [9.85, 5.145, 22.198], [5.924, 5.643, 14.018], [8.181, 10.17, 18.519], [7.179, 3.395, 23.293], [3.191, 6.871, 21.719], [3.681, 6.801, 19.31], [7.908, 1.47, 19.103], [9.85, 8.64, 22.21], [3.185, 10.394, 21.722], [3.186, 3.382, 21.713], [3.224, 5.128, 23.673], [9.851, 1.643, 22.205], [0.784, 1.643, 23.736], [0.781, 5.143, 23.731], [7.182, 10.392, 23.301], [4.647, 5.447, 16.07], [9.336, 5.615, 16.094], [0.463, 3.393, 21.915], [1.935, 10.388, 23.311], [6.035, 8.638, 23.725], [0.464, 10.39, 21.927], [9.699, 3.682, 16.337], [5.454, 3.396, 19.174], [6.029, 5.141, 23.722], [2.89, 9.313, 16.03], [8.471, 5.149, 23.664], [7.893, 6.155, 19.74], [4.804, 8.728, 15.795], [3.83, 6.989, 14.529], [9.207, 2.831, 18.045], [1.934, 6.885, 23.304], [7.427, 8.568, 17.681], [6.558, 7.434, 19.124], [4.594, 1.642, 22.203], [5.504, 3.399, 15.414], [6.032, 1.648, 23.726], [9.713, 1.728, 20.149], [4.181, 8.613, 20.041], [4.602, 8.636, 22.2], [2.438, 3.26, 17.079], [5.71, 10.392, 21.917], [5.846, 8.299, 13.93], [1.934, 3.389, 23.302], [5.716, 6.887, 21.902], [4.558, 5.119, 20.063], [5.035, 0.095, 14.963], [8.343, 4.005, 10.128], [4.816, 10.206, 12.584], [7.138, 10.124, 11.628], [1.888, 6.166, 14.118], [9.173, 9.598, 14.171], [1.83, 2.666, 18.894], [1.677, 1.055, 14.534], [5.317, 3.072, 13.451], [8.562, 7.622, 13.265], [1.091, 7.221, 15.824], [0.683, 4.559, 17.633], [2.786, 4.832, 15.66], [1.776, 6.523, 19.1], [7.817, 6.608, 14.989], [3.234, 1.89, 15.8], [4.027, 10.44, 19.17], [10.209, 1.215, 13.734]]}, "structure_after_r2SCAN": {"cell_angstrom": [10.5, 10.5, 29.0], "elements": "Si Si Si O Si O Si O O O O Si Si Si Si O O Si O Si Si O O Si O Si O O Si O O Si O Si O Si Si O Si Si Si O O O O O O O O Si O O O O Si O O O O O O O O O O O O O O O O O O Hf Hf O O O O O O O O O Hf O O O O O O O O Hf O O O Hf O Hf O O Hf O Hf Hf Hf O O O Hf O O Hf Hf O O Hf O O Hf Hf O O O Hf Hf O O Hf Hf O Hf O O O O Hf Hf O O Hf O O O O Hg Hg Lu Lu O Lu Hg O O O O O Lu O Hg O", "tags": "101111000111011101011101101001101000010001110000010101001001000001010111211112112111222122212111221211221122222222112222112121111211212112121221111111111111111111", "positions_angstrom": [[4.936, 6.927, 13.538], [4.583, 10.281, 6.184], [4.562, 6.254, 10.515], [9.276, 9.727, 11.909], [9.401, 6.772, 12.246], [2.786, 3.52, 10.386], [7.96, 3.932, 8.57], [3.571, 0.845, 5.426], [2.392, 4.998, 7.688], [2.27, 4.729, 12.724], [5.762, 6.969, 9.691], [8.635, 1.802, 13.702], [2.43, 1.911, 5.943], [2.17, 0.816, 11.375], [4.413, 3.255, 10.382], [3.097, 0.771, 10.025], [4.439, 0.126, 7.787], [1.806, 3.644, 11.688], [9.932, 1.533, 7.442], [9.157, 3.856, 11.508], [10.0, 10.286, 10.6], [4.492, 6.875, 11.997], [4.771, 2.489, 8.965], [1.302, 8.77, 16.367], [5.056, 4.718, 10.558], [3.667, 1.329, 8.589], [3.164, 6.458, 9.768], [2.744, 3.464, 5.515], [8.448, 7.494, 6.741], [8.311, 2.881, 14.856], [2.534, 10.226, 12.506], [3.612, 7.319, 6.471], [0.673, 0.828, 10.846], [7.721, 10.218, 6.003], [0.664, 5.128, 5.822], [2.115, 6.365, 8.52], [6.062, 6.389, 8.21], [0.253, 3.701, 11.231], [2.249, 4.91, 6.063], [8.604, 1.15, 8.296], [9.87, 1.815, 5.839], [2.125, 2.154, 12.386], [0.173, 9.059, 9.784], [9.126, 7.104, 10.656], [9.361, 3.34, 5.501], [0.924, 1.578, 5.374], [7.606, 2.42, 8.111], [9.434, 7.773, 8.019], [8.337, 8.736, 5.701], [10.092, 7.584, 9.455], [4.711, 6.505, 7.35], [4.982, 2.33, 11.58], [7.852, 10.403, 7.615], [0.377, 7.062, 12.772], [9.651, 4.77, 6.245], [9.295, 4.494, 7.818], [0.703, 6.439, 9.253], [6.132, 10.405, 5.657], [3.072, 6.178, 5.415], [8.52, 2.583, 12.27], [4.128, 8.732, 5.885], [7.008, 7.414, 7.435], [8.808, 6.131, 5.911], [6.715, 4.896, 8.199], [2.352, 7.602, 7.481], [0.633, 2.871, 15.636], [8.712, 0.802, 5.259], [0.5, 8.693, 17.748], [2.51, 1.845, 7.57], [8.901, 0.682, 9.792], [7.672, 0.507, 13.868], [8.956, 5.19, 12.42], [8.108, 1.547, 23.762], [0.028, 6.678, 17.691], [4.869, 1.511, 16.459], [6.368, 2.204, 17.736], [6.692, 4.587, 19.147], [8.078, 3.298, 21.808], [5.922, 7.202, 16.369], [8.258, 8.54, 15.868], [0.424, 8.533, 23.836], [8.687, 7.094, 18.365], [4.133, 3.866, 17.559], [0.726, 9.767, 15.213], [4.232, 5.035, 22.292], [8.112, 8.54, 23.772], [8.075, 10.286, 21.816], [5.652, 9.9, 17.069], [5.352, 3.289, 21.996], [2.862, 1.54, 23.774], [8.081, 6.797, 21.806], [6.053, 1.746, 20.189], [0.108, 6.792, 22.006], [-0.146, 3.375, 19.47], [4.05, 1.521, 18.42], [9.426, 5.06, 20.165], [2.864, 8.53, 23.762], [6.822, 6.788, 23.388], [3.808, 6.501, 17.642], [9.488, 5.044, 22.293], [5.677, 5.635, 14.176], [7.993, 10.156, 18.552], [6.817, 3.293, 23.388], [2.829, 6.769, 21.814], [3.242, 6.647, 19.512], [7.736, 1.444, 19.14], [9.488, 8.538, 22.305], [2.823, 10.292, 21.817], [2.824, 3.28, 21.808], [2.862, 5.026, 23.768], [9.489, 1.541, 22.3], [0.421, 1.541, 23.83], [0.419, 5.041, 23.826], [6.82, 10.29, 23.396], [4.512, 5.357, 16.183], [9.056, 5.59, 15.998], [0.1, 3.291, 22.01], [1.573, 10.287, 23.406], [5.673, 8.536, 23.82], [0.102, 10.288, 22.022], [9.424, 3.669, 16.279], [5.172, 3.349, 19.272], [5.667, 5.04, 23.817], [2.879, 9.076, 16.5], [8.109, 5.048, 23.759], [7.592, 6.195, 19.78], [4.666, 8.898, 15.652], [3.63, 7.155, 14.513], [8.976, 2.795, 18.033], [1.572, 6.783, 23.399], [7.208, 8.604, 17.676], [6.39, 7.63, 19.244], [4.232, 1.54, 22.298], [5.283, 3.281, 15.424], [5.67, 1.546, 23.821], [9.476, 1.713, 20.211], [3.862, 8.465, 20.142], [4.24, 8.534, 22.295], [2.108, 3.398, 17.05], [5.347, 10.29, 22.012], [5.78, 8.259, 13.906], [1.572, 3.287, 23.397], [5.354, 6.785, 21.997], [4.145, 4.958, 20.165], [4.58, 0.22, 14.846], [8.323, 3.986, 10.134], [4.663, 10.067, 12.268], [7.118, 9.84, 11.741], [1.747, 6.185, 14.128], [9.26, 9.501, 14.182], [1.634, 2.8, 18.907], [1.602, 1.139, 14.491], [5.226, 2.954, 13.464], [8.401, 7.595, 13.227], [0.97, 7.204, 15.879], [0.355, 4.572, 17.619], [2.682, 4.868, 15.654], [1.36, 6.455, 19.144], [7.57, 6.721, 14.986], [2.88, 1.804, 16.092], [3.901, 10.232, 19.248], [10.104, 1.127, 13.814]]}, "run_times": ["melt and quench of 2 cells with the learned potential PET-MAD, 64 runs (162 atoms): 2,402 to 5,779 s each on 4 vCPUs (AMD EPYC, Intel Xeon).", "r²SCAN relaxation, 122 runs (162 atoms): 155 to 1,559 s each on 16 vCPUs (AMD EPYC, Intel Xeon).", "HSE06 single point, 3 runs (162 atoms): 502 to 911 s each on 16 vCPUs (AMD EPYC, Intel Xeon)."]}